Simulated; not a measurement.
{"formula": "Mg30NiAlO32", "space_group": "P4/mmm", "property": "magnetic ground state among collinear orders", "method": {"name": "r²SCAN+U (U = 2.4 eV on Ni)", "program": "dft", "known_error": "On oxides and halides with a U in our tests, it told rightly whether a magnet has a net moment or is an antiferromagnet in 158 of 184, missed measured ordered moments by 0.3 μB on average, and gave an order to 10 of 11 that really have none. Its competing phases and elements may have used any of our builds. Put on one zero, their energies agreed within 0.13 meV per atom in nine of ten, but about one magnetic run in fifty ended in another state."}, "notes": ["The moments are spins alone, and a site's is that within a sphere whose radius is about 0.4 of its atom's shortest bond.", "In our tests on oxides, the gap in r²SCAN with a U missed measured ones by 0.5 eV on average, and was about as often too wide as too narrow."], "caution": "Some of these results are doubtful; see the notes after them.", "structure": {"cell": {"a": 8.423, "c": 8.372}, "sites": [["Mg", "1a", 0, 0, 0], ["Mg", "1c", 0.5, 0.5, 0], ["Mg", "2e", 0, 0.5, 0.5], ["Mg", "2f", 0, 0.5, 0], ["Mg", "4j", 0.2488, 0.2488, 0], ["Mg", "4k", 0.2461, 0.2461, 0.5], ["Mg", "8s", 0.2476, 0, 0.2529], ["Mg", "8t", 0.2485, 0.5, 0.25], ["Ni", "1b", 0, 0, 0.5], ["Al", "1d", 0.5, 0.5, 0.5], ["O", "2g", 0, 0, 0.2439], ["O", "2h", 0.5, 0.5, 0.2632], ["O", "4i", 0, 0.5, 0.2494], ["O", "4l", 0.2514, 0, 0], ["O", "4m", 0.2677, 0, 0.5], ["O", "4n", 0.2531, 0.5, 0], ["O", "4o", 0.2676, 0.5, 0.5], ["O", "8r", 0.2505, 0.2505, 0.2505]], "relaxed_in": "r²SCAN+U (U = 2.4 eV on Ni)", "starting_structure": "a calculated one from the Materials Project"}, "values": {"magnetic_order": "ferromagnetic", "kind_of_order_is_decided_in_this_method": false, "net_moment_μB_per_formula_unit": 1.0, "magnetisation_T": 0.02, "site_moments_μB": {"Ni": 0.92}}, "ground_state": {"method": "r²SCAN+U", "program": "dft", "energy_above_hull_meV_per_atom": 42}, "notes_on_the_results": {"notes": ["The lowest calculated mixture of competing phases rests on the fitted energy of Ni, with which that metal's compounds are usually off by 0.1 eV for each of its atoms, and seldom by over 0.3. Alloys and other metal-rich compounds of Ni are left out in r²SCAN+U, and one of them might lower the mixture.", "The magnetic order is undecided, since the lowest states are too close to rank with confidence. One of them has opposed spins and no net moment, and the values are for another. The spins lie 8.4 Å or more apart and hardly couple, so they would be paramagnetic at all but the lowest temperatures.", "This is the lowest state found from seven collinear starts. With the full k-points, and relaxed only where that promised a gain, the best other state, in which the share of Ni–Ni pairs that are opposed is all at 8.37 Å and none at 8.42 Å, lies within 0.1 meV per Ni of it.", "The electrons with a U may settle in several states, and this is the lowest that a search found in this cell."]}}